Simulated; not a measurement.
{"formula": "Ca4GeN4", "space_group": "P2_1/c", "property": "orbital make-up of the electronic states", "method": {"name": "r²SCAN, with Löwdin's projections of the states", "program": "our DFT code", "known_error": "In our tests on 61 crystals, our DFT code and VASP agreed within 0.05 eV on a centre and 1 point on a share nine times in ten, but another choice of orbitals often changes a share by 10 to 60% of itself, and typically moves a centre by 0.1 eV, or by 0.3 for an early metal's d and 0.7 for a metal's p."}, "notes": ["Our DFT code projects the states on free atoms' orbitals, made orthogonal by Löwdin's method, and our own script averages over energy, so counts and shares are approximate.", "A shell's centre is the mean energy of the middle 80% of its filled states, over all its element's atoms, and its marks are the means around their 10% and 90% points. Its count includes its share of the bonds, so a formally empty shell has one too.", "What a shell has below the lowest energy that is counted, as in the 2s bands of N, O and F, is left out, so its count can be short.", "Energies are from the valence-band top, and states are counted down to −12 eV, or −17 for Ge 4s. A shell may have gaps between its marks, so its centre is a mean and needn't be a level. Weight in a distant band can pull a mark far out, and the centre too.", "The shares of the highest filled and the lowest empty state are means over any states that are degenerate with them. Those within 0.3 eV can differ, since a flatter band nearby can outweigh that state.", "The empty d shell of Ca is projected on for the shares, and not for the counts.", "The d shell of Ca is wide enough to take in part of the neighbours' states, so its weight in the filled states can be too high.", "The remaining notes are on the crystal's structure and ground state.", "The gap in r²SCAN is typically 20 to 30% too narrow, by our tests."], "caution": "Some of these results are doubtful; see the notes after them.", "structure": {"cell": {"a": 9.232, "b": 6.027, "c": 11.107, "beta": 116.35}, "sites": [["Ca", "4e", 0.0476, 0.0766, 0.3793], ["Ca", "4e", 0.155, 0.0837, 0.1547], ["Ca", "4e", 0.3533, 0.656, 0.2303], ["Ca", "4e", 0.4222, 0.2443, 0.4557], ["Ge", "4e", 0.2304, 0.6405, 0.4473], ["N", "4e", 0.0884, 0.7466, 0.5144], ["N", "4e", 0.1643, 0.0846, 0.8135], ["N", "4e", 0.3024, 0.612, 0.8839], ["N", "4e", 0.4036, 0.5188, 0.6096]], "relaxed_in": "r²SCAN", "starting_structure": "a measured one from the Crystallography Open Database"}, "values": {"filled_shells": {"Ge 4s": {"electrons_per_atom": 1.0, "centre_eV": -9.74, "lower_mark_eV": -14.5, "upper_mark_eV": -5.7}, "Ge 4p": {"electrons_per_atom": 1.3, "centre_eV": -3.01, "lower_mark_eV": -3.4, "upper_mark_eV": -2.5}, "N 2p": {"electrons_per_atom": 4.7, "centre_eV": -1.33, "lower_mark_eV": -3.6, "upper_mark_eV": -0.3}}, "shares_within_0.3_eV_of_the_valence_band_top_percent": {"N 2p": 85, "Ca 3d": 11, "the rest": 3}, "shares_within_0.3_eV_of_the_conduction_band_bottom_percent": {"Ca 3d": 34, "N 2p": 10, "Ge 4p": 1, "Ge 4s": 1, "the rest": 55}, "shares_of_the_highest_filled_state_percent": {"N 2p": 88, "Ca 3d": 9, "the rest": 3}, "shares_of_the_lowest_empty_state_percent": {"Ca 3d": 31, "N 2p": 5, "Ge 4s": 1, "Ge 4p": 1, "the rest": 63}}, "ground_state": {"method": "r²SCAN", "program": "our DFT code", "energy_above_hull_meV_per_atom": 0, "magnetic_order": "none"}, "notes_on_the_results": {"notes": ["The rest of the states lies in shells that aren't named, such as most elements' outer s, or in no orbital, as between the atoms. At the conduction-band bottom it is so large that the named shells are a poor description. Most metals' empty p shells aren't projected on, so their neighbours' counts and shares take in part of that weight."]}, "run_times": {"this_property": ["Our DFT code, r²SCAN single point with density of states, 2 runs (36 atoms, 36 k-points, 378-point k-mesh for the density of states): 78 to 79 s each on 16 vCPUs (AMD EPYC).", "Of these, the runs added for the analysis of the shells (methods run: r²SCAN) used 21 vCPU-minutes.", "Of these, the runs added for the analysis of the band edges (methods run: r²SCAN) used 21 vCPU-minutes.", "A calculation may also rest on runs that weren't added for it."]}}